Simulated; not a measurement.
{"formula": "La2TiN3H", "space_group": "Immm", "property": "band gap", "method": {"name": "HSE06, without phonons or spin–orbit coupling, but for the values that name the coupling", "program": "dft", "known_error": "In our tests on 27 semiconductors to which it gave under 1 eV, HSE06 missed the measured gap by 0.2 eV on average."}, "notes": ["The change that spin–orbit coupling makes to the gap is from HSE06 made self-consistent with it.", "Coordinates of k are in the reciprocal axes of the conventional cell."], "structure": {"cell": {"a": 3.722, "b": 3.98, "c": 12.973}, "sites": [["La", "4i", 0, 0, 0.3513], ["Ti", "2a", 0, 0, 0], ["N", "2d", 0.5, 0, 0.5], ["N", "4i", 0, 0, 0.1595], ["H", "2b", 0, 0.5, 0.5]], "relaxed_in": "r²SCAN", "starting_structure": "a calculated one, made by putting other elements into a structure from the Materials Project or the Crystallography Open Database and relaxing it with the learned potential PET-OMat"}, "values": {"band_gap_eV": 0.88, "gap_type": "direct", "valence_top_at": "zone-boundary point k = (0.5, 0, 0.5)", "conduction_bottom_at": "zone-boundary point k = (0.5, 0, 0.5)", "least_direct_gap_eV": 0.88, "band_gap_with_spin_orbit_eV": 0.87, "least_direct_gap_with_spin_orbit_eV": 0.87}, "ground_state": {"method": "r²SCAN", "program": "dft", "energy_above_hull_meV_per_atom": 0, "band_gap_eV": 0.29, "magnetic_order": "none"}, "run_times": {"this_property": ["HSE06 single point with band energies, 2 runs (7 atoms, 147 k-points): 13 s (bands at 5 k-points) and 16 s (bands at 4 k-points) on 16 vCPUs (Intel Xeon).", "HSE06 single point (7 atoms, 147 k-points): 20 s on 16 vCPUs (Intel Xeon).", "r²SCAN+SOC single point with band energies (7 atoms, 147 k-points, with a search for the band edges over many further k-points): 9 s on 16 vCPUs (Intel Xeon).", "HSE06+SOC single point with band energies, 2 runs (7 atoms, 147 k-points): 77 s (bands at 1 k-point) and 1.7 min (bands at 5 k-points) on 16 vCPUs (Intel Xeon).", "Together these used 63 vCPU-minutes."]}}